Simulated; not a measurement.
{"formula": "Sr2Ni5Zn5", "space_group": "Pmmm", "property": "orbital make-up of the electronic states", "method": {"name": "r²SCAN, with Löwdin's projections of the states", "program": "our DFT code", "known_error": "In our tests on 61 crystals, our DFT code and VASP agreed within 0.05 eV on a centre and 1 point on a share nine times in ten, but another choice of orbitals often changes a share by 10 to 60% of itself, and typically moves a centre by 0.1 eV, or by 0.3 for an early metal's d and 0.7 for a metal's p."}, "notes": ["Our DFT code projects the states on free atoms' orbitals, made orthogonal by Löwdin's method, and our own script averages over energy, so counts and shares are approximate.", "A shell's centre is the mean energy of the middle 80% of its filled states, over all its element's atoms, and its marks are the means around their 10% and 90% points. Its count includes its share of the bonds, so a formally empty shell has one too.", "In our tests against measurement (in arXiv:1505.05245 and arXiv:2007.11150), r²SCAN put the d states of Zn and Cd 1.6 to 3.2 eV too high.", "Energies are from the Fermi level, and states are counted down to −12 eV, or −17 for Zn 3d. A shell may have gaps between its marks, so its centre is a mean and needn't be a level. Weight in a distant band can pull a mark far out, and the centre too.", "Densities of states are of both spins, and are converged to about 5%, except beside narrow peaks and in dips. Those at the Fermi level are averaged over about 0.1 eV, so beside a steep edge they take in its tail.", "The empty d shell of Sr is projected on for the shares, and not for the counts.", "The d shell of Sr is wide enough to take in part of the neighbours' states, so its weight at the Fermi level can be too high."], "caution": "Some of these results are doubtful; see the notes after them.", "structure": {"cell": {"a": 3.912, "b": 5.271, "c": 9.165}, "sites": [["Sr", "1a", 0, 0, 0], ["Sr", "1g", 0, 0.5, 0.5], ["Ni", "1d", 0.5, 0, 0.5], ["Ni", "4v", 0.5, 0.2473, 0.2526], ["Zn", "1f", 0.5, 0.5, 0], ["Zn", "2q", 0, 0, 0.3327], ["Zn", "2r", 0, 0.5, 0.1788]], "relaxed_in": "r²SCAN", "starting_structure": "a calculated one from the Alexandria database"}, "values": {"filled_shells": {"Ni 3d": {"electrons_per_atom": 9.1, "centre_eV": -1.59, "lower_mark_eV": -2.7, "upper_mark_eV": -0.8}, "Zn 3d": {"electrons_per_atom": 10.0, "centre_eV": -7.48, "lower_mark_eV": -7.9, "upper_mark_eV": -7.1}}, "states_at_the_fermi_level_per_eV_per_atom": 0.44, "mean_states_per_eV_per_atom_in_ranges_from_the_fermi_level": {"−1.5 to 0 eV": 1.34, "−0.3 to 0 eV": 0.45, "0 to 0.3 eV": 0.45, "0 to 1.5 eV": 0.48}, "shares_at_the_fermi_level_percent": {"Ni 3d": 45, "Sr 4d": 14, "Zn 3d": 1, "the rest": 40}, "states_at_the_fermi_level_per_eV_per_atom_of_its_element": {"Sr 4d": 0.37, "Ni 3d": 0.47, "Zn 3d": 0.011}}, "ground_state": {"method": "r²SCAN", "program": "our DFT code", "energy_above_hull_meV_per_atom": 35, "magnetic_order": "none"}, "notes_on_the_results": {"notes": ["Within 1.5 eV of the Fermi level the density of states, per eV and atom and averaged over about 0.1 eV, is highest (2.68) at the lower end of that range. Within 1.5 eV of the Fermi level it is lowest (0.41) at the upper end of that range.", "The rest of the states lies in shells that aren't named, such as most elements' outer s, or in no orbital, as between the atoms. At the Fermi level it is so large that the named shells are a poor description. Most metals' empty p shells aren't projected on, so their neighbours' counts and shares take in part of that weight."]}, "run_times": {"this_property": ["Our DFT code, r²SCAN single point with density of states, 2 runs (12 atoms, 252 k-points, 1,547-point k-mesh for the density of states): 31 to 35 s each on 16 vCPUs (AMD EPYC).", "Of these, the runs added for the analysis of the shells (methods run: r²SCAN) used 8.3 vCPU-minutes.", "Of these, the runs added for the analysis of the Fermi level (methods run: r²SCAN) used 9.3 vCPU-minutes.", "A calculation may also rest on runs that weren't added for it."]}}